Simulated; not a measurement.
{"formula": "Na2In2GeS6", "space_group": "Cc", "property": "the gap and the moments in a hybrid functional", "method": {"name": "a hybrid functional, starting from the crystal as relaxed in r²SCAN+rVV10", "program": "dft", "settings": {"hybrid": "PBE0"}, "run_in": "PBE0", "as_run": ["The DFT code calculated the crystal as relaxed in r²SCAN+rVV10, with no atom moved, in PBE0, which has 25% exact exchange at every range, with the rest of exchange and correlation from PBE."], "in_general": "Bands and any moments are made self-consistent in the hybrid from the ground state's magnetic order, with atoms held and without spin–orbit coupling. The less a crystal screens, the more exact exchange it needs. In our tests against 125 nonmagnetic solids' measured gaps, HSE06 was mostly nearer where PBE0 gave under 5 eV, which averaged 0.5 too wide. PBE0 was nearer above. Beyond 6.5 eV both fell short. The DFT code gives the levels and the moments, and our own scripts find the band edges among them."}, "notes": ["The DFT code calculated the crystal as relaxed in r²SCAN+rVV10, with no atom moved, in PBE0, which has 25% exact exchange at every range, with the rest of exchange and correlation from PBE."], "values": {"band_gap_by_PBE0_in_eV": 4.08}, "structure": {"cell": {"a": 12.164, "b": 7.771, "c": 12.294, "beta": 109.05}, "sites": [["Na", "4a", 0, 0.0754, 0], ["Na", "4a", 0.2203, 0.3023, 0.6684], ["In", "4a", 0.0396, 0.4184, 0.3131], ["In", "4a", 0.3543, 0.0649, 0.0073], ["Ge", "4a", 0.2927, 0.2241, 0.2538], ["S", "4a", 0.02, 0.2758, 0.4832], ["S", "4a", 0.2156, 0.0022, 0.8099], ["S", "4a", 0.2173, 0.2526, 0.0655], ["S", "4a", 0.251, 0.4558, 0.3399], ["S", "4a", 0.4169, 0.1965, 0.626], ["S", "4a", 0.4843, 0.2294, 0.3021]], "relaxed_in": "r²SCAN+rVV10", "starting_structure": "a measured one from the Crystallography Open Database"}, "notes_on_the_results": {"notes": ["Band gap (PBE0): 4.08 eV, direct, at Γ. r²SCAN+rVV10's own gap is 2.71 eV, and direct."]}, "run_times": {"this_calculation": ["PBE0 single point with band energies (22 atoms, 24 k-points, bands at 2 k-points): 48 s on 32 vCPUs (AMD EPYC)."]}}